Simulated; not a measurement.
{"formula": "Rb2NaUCl6", "space_group": "P2_1/c", "property": "band gap", "method": {"name": "HSE06, without phonons or spin–orbit coupling", "program": "dft", "known_error": "We have no test on such magnets, and in our tests on four magnetic dioxides of actinides HSE06 missed the measured gap by 0.3 eV on average."}, "notes": ["Spin–orbit coupling, which is left out, splits a partly filled f shell, and may change this gap markedly.", "Coordinates of k are in the reciprocal axes of the conventional cell.", "The remaining notes are on the crystal's structure and ground state.", "The ground state's moments on uranium are the spins alone, without the orbital moments that spin–orbit coupling brings. The real moments on uranium, and their order, may be quite different, or they may vanish.", "r²SCAN+U can choose the wrong magnetic order, or give one to a crystal that really has none."], "caution": "The crystal's structure or ground state is in some doubt; see the notes after the results.", "values": {"band_gap_eV": 3.16, "gap_type": "direct", "valence_top_at": "Γ", "conduction_bottom_at": "Γ", "least_direct_gap_eV": 3.16, "band_gap_with_spin_orbit_eV": null, "sizes_of_the_largest_moments_within_atomic_spheres_μB": {"U": 2.71}}, "structure": {"cell": {"a": 7.491, "b": 7.789, "c": 13.038, "beta": 124.5}, "sites": [["Rb", "4e", 0.2302, 0.0622, 0.7487], ["Na", "2a", 0, 0, 0], ["U", "2d", 0.5, 0, 0.5], ["Cl", "4e", 0.1585, 0.2005, 0.4567], ["Cl", "4e", 0.2582, 0.7062, 0.4564], ["Cl", "4e", 0.3348, 0.0209, 0.2499]], "relaxed_in": "r²SCAN+U (U = 1 eV on uranium)", "starting_structure": "a calculated one from the Alexandria database"}, "ground_state": {"method": "r²SCAN+U", "program": "dft", "energy_above_hull_meV_per_atom": 20, "band_gap_eV": 2.65, "band_gap_with_spin_orbit_eV": 2.44, "magnetic_order": "ferromagnetic", "kind_of_order_is_decided_in_this_method": false}, "notes_on_the_results": {"notes": ["Both edges belong to the majority spin.", "The valence bands are as high at the zone-boundary point k = (0.5, 0, 0), to within 0.01 eV.", "HSE06 with spin–orbit coupling isn't set up here for magnets. The change that the coupling makes in r²SCAN+U would leave a gap of 2.95 eV, but what it does to this partly filled shell there needn't hold in HSE06.", "The remaining notes are on the crystal's structure and ground state.", "The magnetic order is undecided, since the lowest states are too close to rank with confidence. The spins lie 7.5 Å or more apart and hardly couple, so they would be paramagnetic at all but the lowest temperatures."]}, "run_times": {"this_property": ["HSE06 single point with band energies (20 atoms, 12 k-points, bands at 7 k-points, spin-polarised): 11 min on 16 vCPUs (Intel Xeon).", "HSE06 single point with band energies (20 atoms, 12 k-points, bands at 7 k-points, spin-polarised): 5.6 min on 32 vCPUs (Intel Xeon).", "PBEsol+U single point, 2 runs (20 atoms, 4 k-points, spin-polarised): 18 s to 3.1 min each on 4 vCPUs (Intel Xeon).", "PBEsol+U search for the lowest filling of the orbitals (20 atoms, 4 k-points, spin-polarised, light settings): 2.9 min on 4 vCPUs (Intel Xeon).", "Together these used 6.3 vCPU-hours."]}}